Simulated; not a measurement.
{"formula": "GaTeCl", "space_group": "Pnnm", "property": "point defect", "of": {"defect": "Cl vacancy"}, "method": {"name": "r²SCAN+rVV10 supercell at one k-point, searched from several starting structures in PBEsol, corrected for its size, and set against HSE06's band edges", "program": "VASP 6.6.1, with our DFT code for the band edges and the permittivity, and pydefect 0.10.1 for the correction", "known_error": "Seven anion vacancies' levels were 0.6 eV from measured ones on average; formation energies were 0.5 eV off for Schottky and Frenkel pairs, nearly all in halides, and a like calculation of neutral oxygen vacancies was 0.8 eV off."}, "notes": ["Charges from +1 to −1 were calculated, in a supercell of 48 atoms whose images lie 10.0 Å apart. There, at one mean-value k-point, away from Γ, VASP relaxed five defect structures with PBEsol, and then, with r²SCAN+rVV10, the best at each charge that the defect held. A relaxation stops, often at its first step in the second functional, once it is predicted to gain under 4 meV more in the first or 8 meV in the second, and that gain is counted. One that runs out of steps may have up to 50 meV left. The size correction (after Kumagai and Oba) uses a static permittivity of 5.5 to 11.6 by axis.", "The remaining notes are on the crystal's structure and ground state.", "The gap in r²SCAN+rVV10 is typically 20 to 30% too narrow, by our tests.", "With spin–orbit coupling a gap in r²SCAN+rVV10 is usually too narrow, so it needn't be nearer the real one than the gap without."], "caution": "Some of these results are doubtful; see the notes after them.", "structure": {"cell": {"a": 5.847, "b": 14.401, "c": 4.086}, "sites": [["Ga", "4g", 0.0168, 0.1875, 0], ["Te", "4g", 0.2417, 0.3455, 0], ["Cl", "4g", 0.2622, 0.0727, 0]], "relaxed_in": "r²SCAN+rVV10", "starting_structure": "a measured one from the Crystallography Open Database"}, "values": {"host_band_gap_eV": 3.03, "stable_charges": [1, 0, -1], "transition_levels": [{"charges": "+1/0", "above_valence_band_eV": 1.4, "below_conduction_band_eV": 1.62}, {"charges": "0/-1", "above_valence_band_eV": 1.61, "below_conduction_band_eV": 1.42}], "formation_energy_with_fermi_level_at_valence_band_top_eV": {"+1": -0.19, "0": 1.21, "-1": 2.82}, "formation_energy_with_fermi_level_in_mid_gap_eV": 1.21, "growth_for_these_energies": {"favours_the_defect": "most", "chemical_potentials_from_elements_at_0_K_eV": {"Cl": -1.75}, "in_equilibrium_with": ["solid Ga₃Te₃Cl from the Materials Project"]}, "opposite_growth": {"chemical_potentials_from_elements_at_0_K_eV": {"Cl": -1.42}, "in_equilibrium_with": ["elemental Te", "solid GaCl₃ (structure by analogy)"], "adds_to_formation_energy_eV": 0.33}, "unpaired_electrons": {"+1": 0, "0": 1, "-1": 0}, "capture_of_a_carrier": {"charge_before": -1, "captures": "hole", "zero_phonon_line_eV": 1.61, "relaxation_energy_eV": 0.71, "mean_phonon_energy_meV": 14, "huang_rhys_factor": 49.2, "classical_barrier_to_nonradiative_capture_eV": 0.28, "emission_peak_if_radiative_eV": 0.9, "emission_width_at_300_K_eV": 0.46}}, "ground_state": {"method": "r²SCAN+rVV10", "program": "our DFT code", "energy_above_hull_meV_per_atom": 0, "magnetic_order": "none"}, "notes_on_the_results": {"notes": ["Aligned by the mean electrostatic potential, HSE06's valence-band top lies 0.25 eV below r²SCAN+rVV10's, and its conduction-band bottom 0.26 eV above r²SCAN+rVV10's, whose gap is 2.52 eV with the supercell's settings. These values leave out spin–orbit coupling, which narrows the ground state's gap by 0.16 eV. Unless it is said below, a deep level stays put while those edges move, so its depth changes by that edge's shift.", "At a charge of +1, its nearest Ga (at first 2.19 Å away) moves about 0.6 Å outwards. At a charge of 0, with one unpaired electron and 47% of the atoms' spin on one Ga, its nearest Ga (at first 2.19 Å away) moves about 0.25 Å inwards. At a charge of −1, one Ga atom nearby moves 1.0 Å towards the site, and then has 3 Te at 2.95 Å.", "At a charge of −1 the defect can capture a hole from the valence-band top, which frees 1.61 eV. The atoms then move, by 6.5 amu^½ Å in mass-weighted distance, and give 0.71 eV to phonons, so the emission peaks at 0.90 eV. Of that relaxation, 0.10 eV is the correction for the cell's size, mostly for the ions' polarisation beyond it. The motion and its forces are only those within the cell. By the forces that set off that motion, the phonons' mean energy is 14 meV, and so the Huang–Rhys factor is 49. That makes the band 0.24 eV wide at half its height in the cold, and 0.46 eV at 300 K. The two states' parabolas cross 0.28 eV up, which is the classical barrier to capture without light. Any error in HSE06's gap passes into these energies. Stiff modes rule the phonons' mean energy, so the Huang–Rhys factor is a lower bound. In our tests in GaN, this method's emission peaks were 0.15 to 0.9 eV too low.", "Cl₂ is taken as no richer than at 1000 K and 1 bar, and all else is at 0 K. With the Fermi level less than 0.19 eV above the valence-band top, or less than 0.21 eV below the conduction-band bottom, its energy is below zero, so it would form until it had pushed the Fermi level back.", "The charge 0 is stable by only 0.10 eV, which is within this method's error, so it may not be stable at all. Only the nearest neighbours are listed, so longer bonds may be left out. HSE06 often makes so wide a gap too narrow, by a few tenths of an eV or, in the widest, by over 2 eV, so levels may lie further from one edge or both than is given, and one just inside the true gap may be missed. The edges' error also passes into the formation energies of charged states, and of those with a shallow or localised carrier.", "The remaining notes are on the crystal's structure and ground state.", "Learned potentials relaxed some other structures of this formula and put them higher, and DFT didn't calculate them, so one may still be lower."]}, "run_times": {"this_property": ["Our DFT code, r²SCAN single point, 2 runs (12 atoms): 10 s (24 k-points) and 18 s (112 k-points) on 4 vCPUs (AMD EPYC).", "Our DFT code, r²SCAN single point with band energies (12 atoms, 24 k-points, bands at 58 k-points): 9 s on 16 vCPUs (AMD EPYC).", "Our DFT code, r²SCAN single point with band energies, 2 runs (12 atoms, 24 k-points): 8 s (bands at 7 k-points) and 17 s (bands at 27 k-points) on 4 vCPUs (AMD EPYC).", "Our DFT code, HSE06 single point with band energies (12 atoms, 24 k-points, bands at 2 k-points): 72 s on 16 vCPUs (AMD EPYC).", "Our DFT code, r²SCAN single point with band energies (12 atoms, 64 k-points, bands at 4 k-points): 17 s on 4 vCPUs (Intel Xeon).", "Our DFT code, r²SCAN DFPT Γ-point phonons, permittivity and Born charges with their ground state (12 atoms, 48 k-points, 210-point k-mesh for the density and further k-points of its own for the field's response): 1.7 min on 16 vCPUs (AMD EPYC).", "pydefect, finite-size charge corrections, 5 runs: 2 to 3 s each on 4 vCPUs (AMD EPYC), summing to 12 s.", "Its runs, timed or not, include those on the perfect crystal, and any on an element, but not those behind its hull of competing phases."]}}